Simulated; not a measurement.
{"formula": "CrFe5Co6", "space_group": "Immm", "property": "magnetocrystalline anisotropy and orbital moments", "method": {"name": "r²SCAN with spin–orbit coupling, in the projected form, by second variation, summed by tetrahedra, without the spins' canting", "program": "dft", "known_error": "On 20 ferromagnetic metals in our tests, given their measured structures and orders, it had the measured easy direction for 16 and the anisotropy constant within a factor of two for 10, but another order can reverse its sign. r²SCAN has no unique form for spins that can tilt. On 60 random magnets with small cells, in the DFT code but with smearing, older PAW data and coarser k-meshes, the spin–orbit part in its multicollinear form, which we trust less, differed from the projected form's by a median of 21%, and had the other sign for 6."}, "notes": ["These values belong to the calculated collinear order, which may well not be the real one, and another order would have others.", "The anisotropy field is 2K/M, the magnetic hardness is √(K/μ₀M²), and the bound on the energy product is for a coercivity as large as that field.", "The anisotropy is for 0 K, and includes the dipolar energy. We haven't tested the orbital moments against measurements.", "An element's sites are numbered as they come in the structure.", "The remaining notes are on the crystal's structure and ground state.", "r²SCAN puts the magnetic metals Cr, Fe and Co too low in energy beside many of their compounds, so one that has been made can seem unstable, most of all where that element is among its competing phases.", "r²SCAN can give a metal moments that are too large, or that the real one lacks, and can choose the wrong order."], "values": {"anisotropy_constant_MJ_per_m3": 0.072, "anisotropy_energy_meV_per_magnetic_atom": 0.0052, "easy_axis": "c", "hard_axis": "b", "direction_is_clear_of_the_k_point_error": true, "anisotropy_field_T": 0.077, "magnetic_hardness_parameter": 0.13, "bound_on_the_energy_product_kJ_per_m3": 139, "spin_magnetisation_T": 2.34, "orbital_moments_μB": {"spins along c": {"Cr": -0.016, "Fe1": 0.049, "Fe2": 0.051, "Fe3": 0.051, "Co1": 0.057, "Co2": 0.065}, "spins along a": {"Cr": -0.017, "Fe1": 0.05, "Fe2": 0.05, "Fe3": 0.05, "Co1": 0.064, "Co2": 0.062}}}, "structure": {"cell": {"a": 4.025, "b": 5.682, "c": 12.057}, "sites": [["Cr", "2a", 0, 0, 0], ["Fe", "2d", 0.5, 0, 0.5], ["Fe", "4i", 0, 0, 0.3331], ["Fe", "4j", 0.5, 0, 0.1652], ["Co", "4h", 0, 0.2459, 0.5], ["Co", "8l", 0, 0.2525, 0.1686]], "relaxed_in": "r²SCAN", "starting_structure": "a calculated one from the Alexandria database"}, "ground_state": {"method": "r²SCAN", "program": "dft", "energy_above_hull_meV_per_atom": 39, "magnetic_order": "ferromagnetic"}, "notes_on_the_results": {"notes": ["Spin–orbit coupling is added to the collinear state by second variation. In r²SCAN the spin moments within atomic spheres are Cr 2.38, Fe1 3.08, Fe2 3.07, Fe3 3.08, Co1 1.84, Co2 1.89 μB. The magnetic atoms are taken to be those of Cr, Fe1, Fe2, Fe3, Co1 and Co2.", "The easiest direction is c. Spins along a cost 0.0052 meV per magnetic atom more, and along b, the hardest, 0.0067. The barrier between the first two is K = 0.072 MJ/m³, to within about 0.007 from the k-points and how they are summed.", "In meV per magnetic atom, the energy along a less that along c is made of +0.0052 from spin–orbit coupling in second variation with smearing, −0.0001 from removing the smearing and +0.0001 from the dipolar fields between the atoms (without a sample's shape). Half the change in each element's spin–orbit energy is Cr −0.0026, Fe +0.0045, Co +0.0033. That splits what two elements cause together equally between them, and would add up to the first part if second order were exact.", "Orbital moments are means over a site's atoms, projected on orthogonalised (Löwdin) atomic orbitals, in second variation, and positive where parallel to the atom's spin.", "The dipolar part is summed over the spin density of the run without spin–orbit coupling. It leaves out each atom's field on itself, taking an atom to be all the points that lie nearest to it.", "In its projected form, r²SCAN sees the spin density only along the direction that is being tested, so a tilt of the spins away from that direction has no exchange field. Symmetry lets the spins cant when they lie along some of these directions. The projected form leaves out the energy of that canting, which can exceed the whole anisotropy, and reverse its sign.", "The finest k-mesh has 1,944 points. The directions' energies are summed on it by tetrahedra, which have no smearing but converge more slowly with the k-mesh. The density, the spin and orbital moments and the elements' shares have a Gaussian smearing of 0.1 eV. The PAW data and the cutoff, of 561 eV, are the defaults of the DFT code."]}, "run_times": {"this_property": ["r²SCAN single point (12 atoms, 243 k-points, spin-polarised): 20 s on 8 vCPUs (Intel Xeon).", "NumPy and SciPy, dipolar sum over the spin density: 4 s on 8 vCPUs (Intel Xeon).", "r²SCAN single point with force-theorem magnetic anisotropy, continued from the converged state (12 atoms, 243 k-points, 1,944-point k-mesh for the non-self-consistent bands, spin-polarised): 3.7 min on 8 vCPUs (Intel Xeon).", "Together these used 33 vCPU-minutes."]}}